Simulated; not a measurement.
{"formula": "LiCl", "space_group": "Fm-3m", "property": "sound speeds, the Debye temperature, and rough estimates of the thermal conductivity", "method": {"name": "Christoffel's equation for sound, starting from the crystal as relaxed in rev-vdW-DF2", "program": "VASP 6.6.1", "run_in": "rev-vdW-DF2", "by_quantity": ["Debye temperature, longitudinal speed of sound, transverse speed of sound: rev-vdW-DF2, from the elastic constants"], "in_general": "The elastic constants, from strained cells in the ground state's own method, give the speeds and the Debye temperature. Cahill's model gives the conductivity of a glass, and Slack's formula a rough one for the crystal, with no scattering calculated and the anharmonicity guessed from Poisson's ratio. In our test on 51 measured crystals, with r²SCAN's elastic constants, Slack's was typically off by a factor of 2.6, either way. The ground state's own program gives the stresses. Our own scripts fit the elastic constants to them, and apply the published formulas."}, "structure": {"cell": {"a": 5.1}, "sites": [["Li", "4a", 0, 0, 0], ["Cl", "4b", 0.5, 0.5, 0.5]], "relaxed_in": "rev-vdW-DF2", "starting_structure": "a measured one from the Crystallography Open Database"}, "values": {"longitudinal_sound_speed_of_a_polycrystal_in_km/s": 5.57, "shear_sound_speed_of_a_polycrystal_in_km/s": 3.33, "Debye_mean_of_the_sound_speeds_in_km/s": 3.68, "highest_sound_speed_in_any_direction_in_km/s": 5.71, "lowest_sound_speed_in_any_direction_in_km/s": 3.08, "acoustic_impedance_of_a_polycrystal_in_MRayl": 11.8, "Debye_temperature_from_the_elastic_constants_in_K": 430, "least_lattice_thermal_conductivity_at_300_K_by_Cahill's_model_in_W/(m_K)": 0.93, "lattice_thermal_conductivity_at_300_K_by_Slack's_formula_in_W/(m_K)": 15.7}, "notes_on_the_results": {"notes": ["Sound, from the elastic constants by VASP's rev-vdW-DF2: in a polycrystal 5.57 km/s lengthwise and 3.33 in shear, from a bulk modulus of 34.3 GPa, a shear modulus of 23.6 GPa and a density of 2.12 g/cm³. Its acoustic impedance is 11.8 MRayl.", "The three waves' speeds in km/s are 5.37, 3.51 and 3.51 along a. Over all directions they range from 3.08 to 5.71.", "Debye temperature: 430 K, from a mean speed of 3.68 km/s, which is over the single crystal's directions and weights the slowest waves most.", "Cahill's model gives 0.93 W/(m K) at 300 K for the conductivity that its lattice would have as a glass, which is roughly the least that it could have.", "Slack's formula gives 16 W/(m K) at 300 K, for 2 atoms in the primitive cell and a Grüneisen parameter of 1.37, which is only guessed from Poisson's ratio, 0.22. No scattering of phonons was calculated."]}, "run_times": {"this_calculation": ["The learned potential PET-OMat, finite-difference Hessian to precondition DFT's relaxation, 2 runs (2 atoms): 1 s each on 4 vCPUs (AMD EPYC).", "VASP, rev-vdW-DF2 relaxation in a fixed cell for the elastic constants, 2 runs (2 atoms, 8×8×8 k-mesh, 1 step): 12 s each on 16 vCPUs (AMD EPYC).", "Together these used 6.5 vCPU-minutes."]}}